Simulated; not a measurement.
{"formula": "BaMg3(CO3)4", "space_group": "R32", "property": "point defect", "of": {"defect": "interstitial O"}, "method": {"name": "HSE06 supercell at one k-point, with the atoms held where r²SCAN left them after a search in PBEsol, and corrected for its size", "program": "VASP 6.6.1, with our DFT code for the band gap and the permittivities, and pydefect 0.10.1 for the correction"}, "notes": ["Charges from 0 to −2 were calculated, in a supercell of 80 atoms whose images lie 9.6 Å apart. There, at one mean-value k-point, away from Γ, VASP relaxed nine defect structures with PBEsol, and then, with r²SCAN, the best at each charge that the defect held. A relaxation stops, often at its first step in the second functional, once it is predicted to gain under 4 meV more in the first or 8 meV in the second, and that gain is counted. One that runs out of steps may have up to 50 meV left. The size correction (after Kumagai and Oba) uses a static permittivity of 8 to 20 by axis.", "Each charge's spin was chosen at a k-point that splits degenerate levels, and in PBEsol unless another came close there, so a higher one may be the true one. Only its likeliest places were calculated, so a lower one may have been missed. Only the nearest neighbours are listed, so longer bonds may be left out.", "The remaining notes are on the crystal's structure and ground state.", "The gap in r²SCAN is typically 20 to 30% too narrow, by our tests."], "caution": "Some of these results are doubtful; see the notes after them.", "structure": {"cell": {"a": 9.638, "c": 8.128}, "sites": [["Ba", "3a", 0, 0, 0], ["Mg", "9d", 0.5488, 0, 0], ["C", "3b", 0, 0, 0.5], ["C", "9e", 0.4496, 0, 0.5], ["O", "9e", 0.5854, 0, 0.5], ["O", "9e", 0.8659, 0, 0.5], ["O", "18f", 0.0121, 0.2164, 0.2007]], "relaxed_in": "r²SCAN", "starting_structure": "a calculated one from the Alexandria database"}, "values": {"host_band_gap_eV": 6.81, "stable_charges": [0, -1, -2], "further_charges_may_be_stable": true, "transition_levels": [{"charges": "0/-1", "above_valence_band_eV": 2.71, "below_conduction_band_eV": 4.1}, {"charges": "-1/-2", "above_valence_band_eV": 2.99, "below_conduction_band_eV": 3.83}]}, "ground_state": {"method": "r²SCAN", "program": "our DFT code", "energy_above_hull_meV_per_atom": 36, "magnetic_order": "none"}, "notes_on_the_results": {"notes": ["VASP then ran HSE06 on three of the defect's structures and on the perfect cell, with the atoms held. Those are the states that were stable in r²SCAN or might become so, and the hybrid hasn't tested any other charge. The valence-band top is the perfect cell's highest level, moved by r²SCAN's step from its k-point to the true top, and the gap of 6.8 eV is HSE06's by our DFT code.", "As the Fermi level rises through the gap, the defect's charge goes from 0 to −1, then −2. (0/−1) lies 2.71 eV above the valence-band top and 4.10 eV below the conduction-band bottom. (−1/−2) lies 2.99 eV above the valence-band top and 3.83 eV below the conduction-band bottom. No positive state was found to be stable in the gap.", "Counting from the valence-band top, the study from r²SCAN's energies, in the same gap, has (0/−1) at 2.54 eV; (−1/−2) at 3.05 eV.", "At a charge of −2, it has 1 C at 1.40 Å and 1 Mg at 1.98 Å, and one O atom has moved 0.8 Å away from it. At a charge of −1, with one unpaired electron and 94% of the atoms' spin on two O, it has 1 C at 1.43 Å and 1 Mg at 2.00 Å, and one O atom has moved 1.0 Å away from it. At a charge of 0, it has 1 C at 1.34 Å and 1 O at 1.43 Å, and 2 O atoms have moved 0.6 to 0.8 Å away from it.", "At a charge of 0, HSE06 leaves a force of 0.8 eV/Å, net of any in the perfect cell, on an atom, so that state might gain up to some tenths of an eV by relaxing.", "No run was made at a positive charge, since the search stops where PBEsol shows no level of the defect's own for more holes, so such a state isn't ruled out.", "HSE06 often makes so wide a gap too narrow, by a few tenths of an eV or, in the widest, by over 2 eV, so levels may lie further from one edge or both than is given, and one just inside the true gap may be missed."], "on_the_method": {"known_error": "This sort of defect wasn't checked systematically, but donors' levels deeper than 0.1 eV were 0.3 eV from measured ones on average, and anion vacancies' 0.5 eV."}}, "run_times": {"this_property": ["Our DFT code, r²SCAN single point (20 atoms, 54 k-points): 11 s on 4 vCPUs (AMD EPYC).", "Our DFT code, HSE06 single point with band energies (20 atoms, 3×3×3 k-mesh, bands at 4 k-points): 45 s on 16 vCPUs (AMD EPYC).", "Our DFT code, r²SCAN single point with band energies (20 atoms, 100 k-points, bands at 4 k-points): 13 s on 4 vCPUs (AMD EPYC).", "Our DFT code, r²SCAN DFPT Γ-point phonons, permittivity and Born charges with their ground state (20 atoms, 54 k-points, further k-points of its own for the field's response): 33 s on 16 vCPUs (AMD EPYC).", "pydefect, finite-size charge corrections, 8 runs: 2 s each on 4 vCPUs (Intel Xeon), summing to 16 s.", "Its runs, timed or not, include those on the perfect crystal, and the semilocal search for the defect's structures."]}}